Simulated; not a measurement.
{"formula": "TlBi2InO6", "space_group": "R3", "property": "band gap", "method": {"name": "HSE06, without phonons or spin–orbit coupling, but for the values that name the coupling", "program": "our DFT code", "known_error": "In our tests on 150 semiconductors to which it gave 1 to 4 eV, HSE06 missed the measured gap by 0.3 eV on average, and was up to about 1 eV too narrow in ionic ones."}, "notes": ["HSE06's band edges were sought on its k-mesh, at points where the ground state's bands lie at or near their edges, and where its own levels pointed to a narrower gap. So a place that symmetry doesn't fix is usually taken from those bands, and is only rough.", "The change that spin–orbit coupling makes to the gap is from HSE06 made self-consistent with it.", "In our tests on 16 gaps under 4 eV, HSE06 with the coupling was 0.2 eV narrower than measured on average, and it can be 1 eV narrower in an ionic crystal.", "Coordinates of k are in the reciprocal axes of the conventional cell."], "values": {"band_gap_eV": 3.27, "gap_type": "indirect", "valence_top_at": "near k = (0.08, 0.2, 1.24)", "conduction_bottom_at": "Γ", "least_direct_gap_eV": 3.42, "least_direct_gap_at": "near k = (0.11, 0.11, 0.02)", "band_gap_with_spin_orbit_eV": 3.19, "least_direct_gap_with_spin_orbit_eV": 3.3}, "structure": {"cell": {"a": 5.945, "c": 14.745}, "sites": [["Tl", "3a", 0, 0, 0], ["Bi", "3a", 0, 0, 0.22], ["Bi", "3a", 0, 0, 0.7241], ["In", "3a", 0, 0, 0.5068], ["O", "9b", 0.0315, 0.613, 0.7839], ["O", "9b", 0.0403, 0.2844, 0.6158]], "relaxed_in": "r²SCAN", "starting_structure": "a calculated one from the Alexandria database"}, "ground_state": {"method": "r²SCAN", "program": "our DFT code", "energy_above_hull_meV_per_atom": 35, "band_gap_eV": 2.52, "band_gap_with_spin_orbit_eV": 2.45, "magnetic_order": "none"}, "repeats": [{"of": "relaxation and ground state", "report": ["VASP relaxed TlBi₂InO₆ again in r²SCAN, from our DFT code's structure but with its own starting spins, with VASP's own PAW files and energies of the elements. Our DFT code's values are in brackets.", "It has space group R3, with a = 5.944 Å (5.945 Å), c = 14.748 Å (14.745 Å), and no atom shifted by more than 0.005 Å within the cell.", "Formation energy: −1.265 eV per atom (−1.266).", "Volume: 15.04 Å³ per atom (15.04).", "Gap in HSE06: 3.26 eV (3.27).", "Gap in r²SCAN: 2.51 eV (2.52).", "For the gap, VASP ran HSE06 on a coarse k-mesh. Its gap is corrected by the change in our DFT code's from that mesh to the ground state's, which is under 0.01 eV."], "run_times": {"this_calculation": ["The learned potential PET-OMat, finite-difference Hessian to precondition DFT's relaxation (10 atoms): 13 s on 4 vCPUs (AMD EPYC).", "Our DFT code, HSE06 single point with band energies (10 atoms, 16 k-points, bands at 3 k-points): 18 s on 16 vCPUs (Intel Xeon)."]}}], "run_times": {"this_property": ["Our DFT code, HSE06 single point with band energies, 2 runs (10 atoms, bands at 2 k-points): 13 s (3×3×3 k-mesh) and 19 s (4×4×4 k-mesh) on 16 vCPUs (Intel Xeon).", "Our DFT code, HSE06+SOC single point with band energies (10 atoms, 3×3×3 k-mesh, bands at 2 k-points): 80 s on 16 vCPUs (Intel Xeon).", "Together these used 30 vCPU-minutes."]}}